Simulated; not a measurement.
{"material": "amorphous Ge₃₃Se₃₇S₃₀", "family": "infrared chalcogenide glasses", "design": {"base": "Ge", "second": "S", "second_percent": 30, "third": "Se", "third_percent": 37, "fourth": null, "fourth_percent": 0}, "nominal_atomic_percent": {"Ge": 33.0, "S": 30.0, "Se": 37.0}, "method": "A learned potential (a NEP) cooled 6 melts of about 100 atoms (starting temperature 1200 K) at 0.7 K/ps, under 0.3 GPa, and another, PET-MAD, annealed them. r²SCAN+rVV10 then relaxed each glass's atoms and volume at 0 K. The melts were cooled under a load, which was chosen to bring six trial glasses near their measured densities. So fast a quench leaves more disorder than a real glass has, and the composition may really crystallise or unmix. VASP then calculated the cells in r²SCAN+rVV10 at one k-point, without spin. A cell counts as relaxed if no force is over 0.15 eV/Å. A learned potential proposes how the ions follow a strain or a field, and directions in which it slides are pinned. That can leave one cell's modulus a fifth too high. The moduli are Voigt's averages, an upper bound. Neighbours are counted within 0.4 Å of the sum of their covalent radii but not across four-membered rings, and their means are over the atoms. The mean bond length averages each kind of bond's median. The formation energy is from the elements' crystals and molecules, whose runs had their own cutoff and k-meshes, with no correction. The electrons' responses are plain r²SCAN's. The spectrum is of independent electrons on a finer mesh, with the empty bands raised by HSE06's shift. Tauc's line is fitted where α is 100,000 to 400,000 per cm. The index is at 1550 nm, from that spectrum alone. The index leaves out the defects' absorption, below the Tauc gap or under 0.25 eV in r²SCAN. A nearly gapless cell's index can be a fifth from the others'.", "check_against_measurements": {"summary": "Against measurements on chalcogenide films and glasses, this method's mean error, and its root-mean-square error in a change, were: density 3% low and 4% (32 cases, and 1 with no value); Young's modulus 14% low and 20% (32 cases); index 7% high and 11% (18 cases); dielectric constant κ 4% high and 24% (8 cases, and 2 with no value); Tauc gap 22% low and 29% (27 cases). Over amorphous materials of all sorts, they were 1% high and 2% for 50 bond lengths, and 1% high and 13% for 53 coordination numbers. Between like materials the Tauc gap did no better than predicting no change. There were too few cases to judge dielectric constant κ. No formation energy or thermal conductivity was compared.", "properties": {"density": {"bar": "met", "least_change_taken_as_resolved": "10%"}, "Young's modulus": {"bar": "missed, with an error in a change of 20%, against a bar of 13% and 44% for predicting no change", "least_change_taken_as_resolved": "22%"}, "refractive index": {"bar": "missed, with an error in a change of 11%, against a bar of 3.5% and 22% for predicting no change", "least_change_taken_as_resolved": "13%"}, "mean bond length": {"bar": "missed, with an error in a change of 2.7% among films, against a bar of 2% and 22% for predicting no change", "least_change_taken_as_resolved": "4%"}, "mean coordination number": {"bar": "missed, with an error in a change of 13% (15% among films), against a bar of 10% and 69% for predicting no change", "least_change_taken_as_resolved": "17%"}}, "failed": {"Tauc gap, between like materials": "an error in a change of 29%, against a bar of 9% and 24% for predicting no change"}}, "remarks": ["Tauc's line is fitted to the cells' mean r²SCAN spectrum of independent electrons, raised by that much, where α is 100,000 to 400,000 cm⁻¹."], "density_g_per_cm3": {"mean": 3.522, "standard_error": 0.032, "cells": 6}, "youngs_modulus_gpa": {"mean": 16.886, "standard_error": 0.858, "cells": 6}, "refractive_index": {"mean": 2.302, "standard_error": 0.032, "cells": 4}, "static_dielectric_constant": {"mean": 7.675, "standard_error": 0.445, "cells": 4}, "tauc_gap_ev": {"mean": 1.788, "standard_error": 0.066, "cells": 4}, "mean_coordination": {"mean": 2.663, "standard_error": 0.006, "cells": 6}, "mean_bond_length_angstrom": {"mean": 2.314, "standard_error": 0.0, "cells": 6}, "formation_energy_ev_per_atom": {"mean": -0.227, "standard_error": 0.004, "cells": 6}, "reuss_lower_bound_on_youngs_modulus_gpa": 13.847, "neighbours": {"Ge": {"S": {"number": 1.788, "median_distance_angstrom": 2.241}, "Se": {"number": 2.141, "median_distance_angstrom": 2.378}}, "S": {"Ge": {"number": 1.967, "median_distance_angstrom": 2.241}, "Se": {"number": 0.05, "median_distance_angstrom": 2.208}}, "Se": {"Ge": {"number": 1.91, "median_distance_angstrom": 2.378}, "S": {"number": 0.041, "median_distance_angstrom": 2.208}, "Se": {"number": 0.099, "median_distance_angstrom": 2.344}}}, "spectrum": {"note": "Near and below the gap it includes the defect states that so fast a quench leaves.", "photon_energy_ev": [0.8, 1.3, 1.8, 2.3, 2.8, 3.3, 3.8, 4.3, 4.8], "epsilon_2": [0.0, 0.004, 0.559, 0.805, 1.318, 2.932, 4.239, 4.304, 4.508]}, "notes_on_the_results": {"remarks": ["HSE06's highest filled and lowest empty levels at Γ, which may be a defect's, lie 1.49, 2.01, 1.30, 1.42 eV apart in the cells. It puts the six levels on each side of the gap 0.60 eV further apart, on average, than r²SCAN does.", "The cells' own indices are 2.357, 2.209, 2.330, 2.307, and those cells' mean density is 3.525 g/cm³."]}, "run_times": ["melt and quench on a learned NEP in LAMMPS, and an anneal on PET-MAD-S 1.6, 6 runs (100 atoms): 1,139 to 1,654 s each on 4 vCPUs (AMD EPYC).", "r²SCAN+rVV10 relaxation in VASP, 6 runs (100 atoms): 539 to 1,708 s each on 16 vCPUs (AMD EPYC, Intel Xeon).", "r²SCAN response to a field in VASP, 4 runs (100 atoms): 2,239 to 3,266 s each on 16 vCPUs (AMD EPYC).", "r²SCAN+rVV10 force constants in VASP, 4 runs (100 atoms): 853 to 1,745 s each on 16 vCPUs (AMD EPYC, Intel Xeon).", "r²SCAN+rVV10 elastic constants in VASP, 6 runs (100 atoms): 886 to 1,622 s each on 16 vCPUs (AMD EPYC, Intel Xeon).", "HSE06 levels in VASP, 4 runs (100 atoms): 123 to 199 s each on 16 vCPUs (AMD EPYC, Intel Xeon).", "r²SCAN optical spectrum in VASP, 4 runs (100 atoms): 491 to 810 s each on 16 vCPUs (AMD EPYC)."]}